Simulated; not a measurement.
{"formula": "Sc6CN2", "space_group": "C2/m", "property": "plasma frequency and Fermi velocity", "method": {"name": "r²SCAN", "program": "The DFT code and BoltzTraP2 26.3.1", "known_error": "In our tests on 28 metals, its plasma frequencies missed the measured ones by 13% in the median and were mostly too high, most of all in the magnets Fe and FeSn, at 1.7 and 2.6 times the measured."}, "notes": ["BoltzTraP2 interpolated the bands from 1102 irreducible k-points. The sums over the Fermi surface are at 300 K, without spin–orbit coupling. The plasma frequency is Drude's, unscreened. All electrons are taken to have one mean free path λ, which isn't calculated. Correlations that make electrons heavier are left out."], "values": {"plasma_frequency_eV": 2.84, "rms_fermi_velocity_1e5_m_per_s": 3.12, "resistivity_times_mean_free_path_1e-16_ohm_m2": 19.6, "lowest_plasma_frequency_eV": 1.44, "highest_plasma_frequency_eV": 3.67, "resistivity_times_mean_free_path_along_best_axis_1e-16_ohm_m2": 11.8, "resistivity_times_mean_free_path_along_worst_axis_1e-16_ohm_m2": 72.8}, "structure": {"cell": {"a": 14.286, "b": 3.256, "c": 6.57, "beta": 104.06}, "sites": [["Sc", "4i", 0.1626, 0, 0.0983], ["Sc", "4i", 0.1722, 0, 0.5711], ["Sc", "4i", 0.4947, 0, 0.7598], ["C", "2a", 0, 0, 0], ["N", "4i", 0.3315, 0, 0.6635]], "relaxed_in": "r²SCAN", "starting_structure": "a calculated one from the Alexandria database"}, "ground_state": {"method": "r²SCAN", "program": "dft", "energy_above_hull_meV_per_atom": 22, "magnetic_order": "none"}, "notes_on_the_results": {"notes": ["The plasma frequency is 3.67 eV along b, 2.95 at 26° from [101] and 1.44 at 15° from [10−1], with a root mean square of 2.84. On their own k-mesh, these sums have 0.52 states per eV and atom at the Fermi level.", "The resistivity times λ is 11.8 × 10⁻¹⁶ Ω m² along b, 18.4 at 26° from [101] and 72.8 at 15° from [10−1], with a harmonic mean of 19.6."]}, "run_times": {"this_property": ["r²SCAN single point with band energies, 5 runs (9 atoms, 288 k-points): from 8 s (bands at 144 k-points) to 16 s (bands at 1,102 k-points) on 16 vCPUs (AMD EPYC), summing to 58 s.", "BoltzTraP2, band interpolation and Boltzmann transport, 3 runs (9 atoms, 5 bands): from 4 s (144 irreducible k-points) to 7 s (1,102 irreducible k-points) on 4 vCPUs (AMD EPYC), summing to 16 s.", "Together these used 17 vCPU-minutes."]}}